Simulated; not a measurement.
{"formula": "AlBr3", "space_group": "P2_1/c", "property": "relaxed structure and ground state", "method": {"name": "r²SCAN-L", "program": "VASP 6.6.1", "in_general": "The crystal is relaxed with density functional theory in VASP, a plane-wave PAW code, using r²SCAN-L, a meta-GGA functional that takes the density's Laplacian in place of the orbitals' kinetic energy, with spin. DFT starts from a learned potential's guess (PET-MAD or PET-OMat) where that lies near the starting structure, and from the starting structure too where the guess goes far. A few collinear magnetic orders are tried wherever a moment survives, and the relaxation keeps the starting symmetry unless such an order lowers it. All this is at 0 K, for perfectly ordered crystals, without zero-point energy, spin–orbit coupling, a Hubbard U or long-range dispersion forces. VASP gives the energies, forces and stresses, and our own optimiser moves the atoms and the cell, with the stress corrected for the finite cutoff. With moments it converges badly in VASP at these settings. In our tests on 16 small magnets a tenth of its runs failed, and only four crystals had a result after four or more hours on 16 CPUs. Four elements that it doesn't take here converged in it to energies that seem too low by over 0.1 eV per atom, and a compound could do the same.", "caveats": ["In our tests this functional took one or more elements, which it isn't run on, to energies that seem too low by over 0.1 eV per atom. A compound could do the same."]}, "structure": {"cell": {"a": 7.541, "b": 7.097, "c": 10.331, "beta": 96.96}, "sites": [["Al", "4e", 0.198, 0.0928, 0.0509], ["Br", "4e", 0.0801, 0.5692, 0.3529], ["Br", "4e", 0.2502, 0.1049, 0.5083], ["Br", "4e", 0.4043, 0.5846, 0.6682]], "relaxed_in": "r²SCAN-L", "starting_structure": "a measured one from the Crystallography Open Database", "before_relaxation": {"space_group": "P2_1/c", "cell": {"a": 7.525, "b": 7.095, "c": 10.301, "beta": 96.45}, "sites": [["Al", "4e", 0.1975, 0.0918, 0.0508], ["Br", "4e", 0.0815, 0.5686, 0.3537], ["Br", "4e", 0.2499, 0.1075, 0.5096], ["Br", "4e", 0.4007, 0.5847, 0.6676]]}}, "values": {"volume_Å3_per_atom": 34.3, "density_g_per_cm3": 3.23, "formation_energy_eV_per_atom": -1.193, "band_gap_eV": 4.41, "least_direct_gap_eV": 4.41, "magnetic_order": "none"}, "measured": ["Measured at 293 K: a = 7.525 Å, b = 7.095 Å, c = 10.301 Å and β = 96.45° (Acta Chemica Scandinavica, 1997; COD 1557154). The relaxed volume is 0.4% larger. In the measured cell, the relaxed fractional coordinates put every atom within 0.03 Å of its measured place."], "notes_on_the_results": {"notes": ["Relaxed AlBr₃: space group P2_1/c, 16 atoms in the primitive cell, 34.30 Å³ per atom, 3.23 g/cm³", "Neighbours: Al has 4 Br at 2.23 to 2.43 Å [AlBr₄ tetrahedron, angles 94 to 121°]. Br1 has 2 Al at 2.42 and 2.43 Å (86° apart). Br2 has 1 Al at 2.23 Å. Br3 has 1 Al at 2.24 Å. The shortest Al–Al distance is 3.32 Å.", "The strongest bonds, judged by their lengths, form separate Al₂Br₆ groups, and the shortest contact between those is Al–Br at 3.97 Å.", "Formation energy: −1.193 eV per atom, from fcc Al (space group Fm-3m) and solid Br₂ (space group Cmce).", "Magnetism: no moments survive from a start with parallel spins.", "Band gap (r²SCAN-L): 4.41 eV, direct, at Γ."]}, "run_times": {"this_calculation": ["VASP, r²SCAN-L single point (16 atoms, 12 k-points, spin-polarised, light settings): 42 min on 4 vCPUs (AMD EPYC).", "The learned potential PET-OMat, finite-difference Hessian to precondition DFT's relaxation, 2 runs (16 atoms): 8 to 13 s each on 4 vCPUs (Intel Xeon).", "VASP, r²SCAN-L relaxation, 2 runs (16 atoms): 8.0 min (12 k-points, 4 steps) and 21 min (48 k-points, 3 steps) on 16 vCPUs.", "VASP, r²SCAN-L single point with band energies (16 atoms, 18 k-points, bands at 60 k-points): 6.9 min on 16 vCPUs (AMD EPYC).", "Together these used 12 vCPU-hours."]}}